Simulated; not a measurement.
{"formula": "CaLaAl", "space_group": "P6_3/mmc", "property": "orbital make-up of the electronic states", "method": {"name": "r²SCAN, with Löwdin's projections of the states", "program": "our DFT code", "known_error": "In our tests on 61 crystals, our DFT code and VASP agreed within 0.05 eV on a centre and 1 point on a share nine times in ten, but another choice of orbitals often changes a share by 10 to 60% of itself, and typically moves a centre by 0.1 eV, or by 0.3 for an early metal's d and 0.7 for a metal's p."}, "notes": ["Our DFT code projects the states on free atoms' orbitals, made orthogonal by Löwdin's method, and our own script averages over energy, so counts and shares are approximate.", "A shell's centre is the mean energy of the middle 80% of its filled states, over all its element's atoms, and its marks are the means around their 10% and 90% points. Its count includes its share of the bonds, so a formally empty shell has one too.", "Energies are from the Fermi level, and states are counted down to −12 eV, or −17 for La 5d and Al 3p. A shell may have gaps between its marks, so its centre is a mean and needn't be a level. Weight in a distant band can pull a mark far out, and the centre too.", "Densities of states are of both spins, and are converged to about 5%, except beside narrow peaks and in dips. Those at the Fermi level are averaged over about 0.1 eV, so beside a steep edge they take in its tail.", "The rest of the states lies in shells that aren't named, such as most elements' outer s, or in no orbital, as between the atoms. Most metals' empty p shells aren't projected on, so their neighbours' counts and shares take in part of that weight.", "The empty d shell of Ca is projected on for the shares, and not for the counts.", "The d shells of Ca and La are wide enough to take in part of the neighbours' states, so their weight in the filled states and at the Fermi level can be too high.", "The f shell of La is empty in the free atom, so its count is mixed in from other states, and its weight in the filled states and at the Fermi level depends much on the projection."], "caution": "The crystal's structure or ground state is in some doubt; see the notes after the results.", "values": {"filled_shells": {"La 5d": {"electrons_per_atom": 2.6, "centre_eV": -1.29, "lower_mark_eV": -3.8, "upper_mark_eV": -0.4}, "La 4f": {"electrons_per_atom": 0.1, "centre_eV": -0.75, "lower_mark_eV": -2.4, "upper_mark_eV": -0.3}, "Al 3p": {"electrons_per_atom": 2.6, "centre_eV": -1.08, "lower_mark_eV": -2.2, "upper_mark_eV": -0.4}}, "states_at_the_fermi_level_per_eV_per_atom": 0.19, "mean_states_per_eV_per_atom_in_ranges_from_the_fermi_level": {"−1.5 to 0 eV": 0.95, "−0.3 to 0 eV": 0.27, "0 to 0.3 eV": 0.33, "0 to 1.5 eV": 0.83}, "shares_at_the_fermi_level_percent": {"La 5d": 50, "Al 3p": 23, "Ca 3d": 16, "La 4f": 5, "the rest": 6}, "states_at_the_fermi_level_per_eV_per_atom_of_its_element": {"Ca 3d": 0.091, "La 5d": 0.28, "La 4f": 0.026, "Al 3p": 0.13}}, "structure": {"cell": {"a": 5.475, "c": 6.985}, "sites": [["Ca", "2a", 0, 0, 0], ["La", "2c", "1/3", "2/3", 0.25], ["Al", "2d", "1/3", "2/3", 0.75]], "relaxed_in": "r²SCAN", "starting_structure": "a calculated one from the Open Quantum Materials Database"}, "ground_state": {"method": "r²SCAN", "program": "our DFT code", "energy_above_hull_meV_per_atom": 0, "magnetic_order": "none"}, "notes_on_the_results": {"notes": ["Within 1.5 eV of the Fermi level the density of states, per eV and atom and averaged over about 0.1 eV, is highest (1.79) at the upper end of that range. Within 1.5 eV of the Fermi level it is lowest (0.15) at −0.05 eV.", "The remaining notes are on the crystal's structure and ground state.", "The ground state's bands, in r²SCAN, touch or overlap only slightly, and that functional can close a real gap."]}, "run_times": {"this_property": ["Our DFT code, r²SCAN single point with density of states, 2 runs (6 atoms, 320 k-points, 1,960-point k-mesh for the density of states): 22 to 25 s each on 4 vCPUs (AMD EPYC).", "Of these, the runs added for the analysis of the shells (methods run: r²SCAN) used 1.7 vCPU-minutes.", "Of these, the runs added for the analysis of the Fermi level (methods run: r²SCAN) used 88 vCPU-seconds.", "A calculation may also rest on runs that weren't added for it."]}}